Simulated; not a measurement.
{"material": "amorphous SiO₂/largely crystalline HfO₂ with an oxide layer of Mo", "family": "dipole layers between amorphous silica and largely crystalline hafnia", "design": {"dopant": "Mo", "codopant": null, "share": 50}, "added_cations_1e14_per_cm2": {"Mo": 7.26}, "method": "Learned potentials made this structure. NEP89 quenched the two films, and PET-MAD relaxed them, and then, with every mass set to 25 u, melted the middle of the stack at 5000 K, held it at 3200 K for 4.5 ps, cooled it to 1400 K in 9 ps and then to 100 K, and relaxed it. r²SCAN at 500 eV (PAW, Γ point, dipole correction) then relaxed it for up to 12 steps, towards 0.12 eV/Å. Atoms tagged 0 stayed where the potentials put them, and those tagged 2 moved as one body. The undoped stacks' and crystalline oxides' values were calculated beforehand in the DFT code, with the same PAW files. A threshold shift is the vacuum step of a blank, which is the same stack with a layer of HfO₂, less this stack's.", "check_against_measurements": "This method missed its check: for six elements, differences between mean shifts were 0.32 V off, where 0.25 was allowed and predicting no change gives 0.44. That supports a large change's direction, and not its size. The other quantities are unchecked. No measured shift was compared for Mo.", "limits": "There is no silicon channel, gate metal or fixed charge, and the layer was put at the interface by hand. The potentials have no explicit long-range electrostatics. PET-MAD's energies favour large dipoles more than r²SCAN's do, so it probably exaggerates differences between layers. The slab's free faces can set its gap. The melt's height is fixed by an assumed volume for each oxide, which the added thickness mostly repeats.", "note": "This is one small glass. Its step scatters from glass to glass by 0.6 to 1.2 V, depending on the layer, so only the mean of many is a prediction. A state's shares are as the DFT code divides it among the atoms, and another division would give other shares.", "zero_of_the_shifts": "The blank only adds HfO₂ to HfO₂, which should shift nothing, yet its vacuum step lies 0.26 ± 0.05 V from that of the stack with no layer, for an unknown cause. So the zero of these shifts is unsure by about that much, and those from the blank were mostly more negative than the measured ones. This layer's mean shift is negative from the blank and positive from the stack with no layer, so the calculation doesn't show which way it moves a threshold.", "threshold_shift_of_all_cells_V": {"mean": -0.252, "standard_error": 0.083, "cells": 124, "mean_from_the_stack_with_no_layer": 0.008}, "left_out_of_the_mean_because": "the gap was under 0.2 eV", "r2SCAN": {"vacuum_step_hafnia_less_silica_eV": -3.001, "slab_gap_eV": 0.02, "highest_filled_state_shares": {"Si": 0.05, "O": 0.95, "Hf": 0.0, "Mo": 0.0}, "lowest_empty_state_shares": {"Si": 0.0, "O": 0.33, "Hf": 0.04, "Mo": 0.62}, "threshold_shift_V": 1.136, "largest_force_left_eV_per_angstrom": 0.111, "dopants": {"Mo": {"effective_coordination_number": 4.19, "oxygen_bond_angstrom": 1.802, "share_of_its_oxygens_on_Si": 0.1, "share_of_its_oxygens_on_Hf": 0.48}}, "Si_O_Si_bridges": 46, "oxygens_on_one_Si": 4, "O_O_bonds": 0}, "structure_from_the_learned_potentials": {"cell_angstrom": [10.5, 10.5, 31.0], "elements": "Si O O O O Si O Si O O O O O O O O Si O O O O Si Si O Si Si Si Si O O O O O O O O O Si O O O Si Si O O O Si O Si Si Si Si O O Si O O O O O O O Si Si O O Si Si O Si O O O O O O O Hf O O O O O O Hf Hf Hf Hf Hf Hf Hf O O Hf Hf Hf Hf Hf Hf Hf Hf Hf Hf O O O O O Hf O O O Hf O O Hf O O O O O O O O O O O O O Hf O O Hf O O O O O Hf O O O O O O O O O O O O O O O O O O O Mo O Mo O O O O O Mo O Mo Mo O Mo Mo Mo O O", "tags": "00000110011001011111111110001000100000011011111001110100100101001111111022111212111212111222212111111221221221112122111222122212221122221112211211111111111111111111111111111111", "positions_angstrom": [[9.438, 1.567, 7.447], [3.667, 6.087, 7.606], [10.252, 8.343, 5.827], [7.912, 2.169, 7.6], [0.241, 3.894, 8.728], [0.485, 8.366, 12.058], [6.642, 1.644, 14.796], [0.986, 3.529, 7.355], [6.335, 0.138, 7.362], [6.714, 4.7, 10.86], [4.42, 10.212, 10.752], [3.45, 8.221, 9.13], [4.907, 9.695, 5.47], [0.488, 2.62, 11.103], [9.073, 8.654, 8.326], [0.303, 4.402, 13.099], [1.092, 5.622, 12.356], [6.288, 1.051, 11.953], [1.067, 5.523, 10.72], [2.593, 0.546, 12.361], [2.083, 8.635, 11.734], [6.713, 5.935, 9.728], [7.176, 1.594, 13.196], [0.384, 6.974, 12.858], [10.279, 5.051, 9.806], [6.342, 1.71, 7.717], [2.511, 9.424, 8.54], [1.383, 8.343, 6.03], [0.0, 9.455, 13.173], [2.467, 2.821, 7.477], [5.47, 8.047, 7.41], [5.261, 2.635, 6.901], [2.648, 5.732, 12.852], [9.355, 0.16, 6.666], [1.267, 4.969, 6.681], [10.402, 2.577, 6.591], [9.43, 6.233, 9.067], [3.481, 10.419, 5.882], [10.253, 1.352, 8.841], [2.0, 10.286, 9.797], [7.091, 5.367, 8.295], [2.72, 5.62, 6.36], [3.387, 1.952, 12.542], [8.379, 2.437, 10.349], [5.862, 1.628, 9.307], [5.184, 6.483, 9.682], [0.726, 2.901, 12.69], [7.583, 8.795, 6.081], [6.082, 9.27, 6.546], [5.245, 1.146, 10.704], [2.84, 9.969, 11.168], [9.004, 7.686, 9.617], [2.229, 6.995, 5.596], [9.758, 0.41, 11.25], [9.071, 9.065, 6.737], [2.196, 9.582, 5.311], [2.017, 1.44, 18.307], [1.453, 8.596, 7.636], [3.56, 4.339, 5.694], [7.545, 7.311, 10.224], [3.37, 10.364, 7.522], [10.05, 8.251, 10.737], [4.518, 7.212, 8.419], [3.714, 2.834, 6.38], [7.716, 3.081, 12.75], [9.249, 4.656, 11.01], [9.795, 0.363, 12.87], [7.944, 3.738, 11.248], [4.598, 5.456, 14.969], [9.846, 1.731, 10.338], [4.164, 2.285, 11.176], [3.457, 1.497, 5.45], [0.316, 9.807, 23.662], [3.82, 2.033, 23.87], [4.424, 1.908, 13.779], [7.281, 10.31, 17.551], [0.457, 2.75, 16.723], [7.319, 0.561, 25.251], [5.643, 3.407, 22.083], [7.314, 9.807, 23.664], [7.106, 3.17, 20.104], [2.064, 8.69, 21.993], [9.097, 0.943, 15.927], [5.566, 6.968, 25.682], [7.379, 4.752, 21.511], [3.818, 0.56, 25.25], [0.249, 0.885, 17.715], [7.377, 9.786, 21.594], [2.021, 7.278, 20.253], [2.067, 8.398, 24.147], [9.067, 3.152, 24.166], [9.065, 4.526, 25.636], [2.068, 1.711, 25.686], [9.192, 7.289, 20.158], [5.567, 8.398, 24.146], [0.296, 9.97, 21.475], [2.285, 2.309, 20.091], [8.997, 2.001, 20.398], [5.331, 7.522, 20.127], [3.848, 4.853, 21.549], [3.702, 10.015, 21.56], [7.316, 5.818, 25.261], [3.816, 5.818, 25.26], [5.48, 8.773, 21.924], [9.066, 6.967, 25.682], [5.565, 9.772, 25.613], [9.032, 5.91, 21.722], [2.065, 4.526, 25.635], [5.568, 3.15, 24.167], [7.303, 8.263, 20.264], [5.735, 5.946, 21.489], [10.355, 0.508, 19.683], [0.316, 5.817, 25.26], [5.494, 4.693, 18.037], [3.815, 4.558, 23.681], [0.318, 0.561, 25.25], [7.397, 6.212, 16.8], [9.048, 0.618, 21.834], [2.687, 7.775, 15.262], [0.316, 4.559, 23.68], [5.566, 4.526, 25.635], [7.317, 4.56, 23.68], [4.155, 3.283, 20.221], [0.317, 2.036, 23.871], [9.07, 9.77, 25.615], [2.066, 6.967, 25.68], [0.34, 6.003, 19.939], [3.817, 7.281, 23.865], [0.316, 7.281, 23.863], [9.067, 8.397, 24.147], [1.991, 7.396, 18.115], [8.995, 3.38, 21.986], [2.069, 3.15, 24.166], [9.068, 1.71, 25.688], [7.316, 7.281, 23.864], [7.319, 2.036, 23.872], [3.685, 8.711, 20.044], [8.84, 7.984, 18.146], [0.342, 4.699, 21.514], [5.57, 1.71, 25.689], [2.068, 9.773, 25.615], [2.168, 3.452, 21.934], [9.108, 8.616, 21.957], [3.812, 9.806, 23.662], [7.047, 0.771, 20.192], [1.918, 5.088, 16.132], [5.488, 0.864, 22.146], [7.313, 8.458, 15.644], [8.842, 1.791, 18.308], [4.249, 0.928, 20.003], [0.342, 8.517, 20.088], [2.01, 0.704, 21.378], [8.292, 0.448, 13.398], [4.199, 0.014, 15.787], [5.77, 7.858, 18.14], [2.059, 5.927, 21.799], [2.238, 4.047, 18.676], [0.06, 1.67, 13.494], [4.747, 1.578, 15.581], [0.828, 9.692, 16.809], [7.763, 1.547, 16.84], [4.793, 7.588, 13.312], [7.804, 3.474, 16.814], [7.856, 5.569, 19.476], [2.306, 3.021, 12.989], [3.778, 6.171, 19.98], [5.604, 1.967, 20.73], [0.284, 3.06, 20.216], [2.0, 3.628, 16.985], [7.159, 4.883, 17.84], [3.431, 2.732, 16.172], [1.383, 7.962, 16.56], [7.299, 8.471, 17.323], [3.696, 6.608, 14.118], [5.825, 1.812, 17.06], [0.036, 7.08, 16.121]]}, "structure_after_r2SCAN": {"cell_angstrom": [10.5, 10.5, 31.0], "elements": "Si O O O O Si O Si O O O O O O O O Si O O O O Si Si O Si Si Si Si O O O O O O O O O Si O O O Si Si O O O Si O Si Si Si Si O O Si O O O O O O O Si Si O O Si Si O Si O O O O O O O Hf O O O O O O Hf Hf Hf Hf Hf Hf Hf O O Hf Hf Hf Hf Hf Hf Hf Hf Hf Hf O O O O O Hf O O O Hf O O Hf O O O O O O O O O O O O O Hf O O Hf O O O O O Hf O O O O O O O O O O O O O O O O O O O Mo O Mo O O O O O Mo O Mo Mo O Mo Mo Mo O O", "tags": "00000110011001011111111110001000100000011011111001110100100101001111111022111212111212111222212111111221221221112122111222122212221122221112211211111111111111111111111111111111", "positions_angstrom": [[9.438, 1.567, 7.447], [3.667, 6.087, 7.606], [10.252, 8.343, 5.827], [7.912, 2.169, 7.6], [0.241, 3.894, 8.728], [0.467, 8.384, 12.043], [6.643, 1.776, 14.774], [0.986, 3.529, 7.355], [6.335, 0.138, 7.362], [6.727, 4.749, 10.915], [4.436, 10.21, 10.751], [3.45, 8.221, 9.13], [4.907, 9.695, 5.47], [0.5, 2.628, 11.079], [9.073, 8.654, 8.326], [0.357, 4.427, 13.08], [1.118, 5.655, 12.321], [6.292, 1.086, 11.947], [1.086, 5.54, 10.692], [2.612, 0.531, 12.363], [2.074, 8.633, 11.741], [6.716, 5.948, 9.748], [7.189, 1.641, 13.165], [0.378, 6.987, 12.834], [10.292, 5.063, 9.79], [6.342, 1.71, 7.717], [2.511, 9.424, 8.54], [1.383, 8.343, 6.03], [-0.01, 9.479, 13.162], [2.467, 2.821, 7.477], [5.47, 8.047, 7.41], [5.261, 2.635, 6.901], [2.677, 5.817, 12.802], [9.355, 0.16, 6.666], [1.267, 4.969, 6.681], [10.402, 2.577, 6.591], [9.43, 6.233, 9.067], [3.481, 10.419, 5.882], [10.253, 1.352, 8.841], [2.007, 10.281, 9.806], [7.131, 5.352, 8.341], [2.72, 5.62, 6.36], [3.394, 1.942, 12.509], [8.381, 2.475, 10.343], [5.88, 1.631, 9.306], [5.189, 6.484, 9.678], [0.747, 2.922, 12.654], [7.583, 8.795, 6.081], [6.082, 9.27, 6.546], [5.253, 1.144, 10.687], [2.86, 9.955, 11.164], [9.002, 7.688, 9.609], [2.229, 6.995, 5.596], [9.729, 0.436, 11.242], [9.071, 9.065, 6.737], [2.196, 9.582, 5.311], [2.046, 1.96, 17.961], [1.453, 8.596, 7.636], [3.56, 4.339, 5.694], [7.55, 7.324, 10.23], [3.37, 10.364, 7.522], [10.037, 8.277, 10.73], [4.518, 7.212, 8.419], [3.714, 2.834, 6.38], [7.751, 3.115, 12.745], [9.279, 4.676, 11.015], [9.787, 0.39, 12.854], [7.962, 3.779, 11.242], [4.707, 6.118, 14.812], [9.839, 1.753, 10.327], [4.159, 2.277, 11.141], [3.457, 1.497, 5.45], [0.364, 10.296, 23.312], [3.868, 2.522, 23.52], [4.457, 1.923, 13.732], [7.417, 10.702, 17.319], [0.503, 3.258, 16.363], [7.367, 1.05, 24.901], [5.708, 3.865, 21.731], [7.362, 10.296, 23.314], [7.154, 3.722, 19.693], [2.116, 9.173, 21.647], [9.124, 1.398, 15.699], [5.614, 7.457, 25.332], [7.427, 5.245, 21.164], [3.866, 1.048, 24.9], [0.277, 1.406, 17.368], [7.39, 10.327, 21.24], [2.061, 7.775, 19.903], [2.115, 8.887, 23.797], [9.116, 3.64, 23.816], [9.113, 5.014, 25.286], [2.116, 2.2, 25.336], [9.227, 7.792, 19.858], [5.615, 8.887, 23.796], [0.34, 10.466, 21.127], [2.36, 2.788, 19.75], [9.047, 2.493, 20.071], [5.379, 8.004, 19.796], [3.886, 5.347, 21.195], [3.765, 10.518, 21.203], [7.364, 6.306, 24.911], [3.864, 6.307, 24.91], [5.526, 9.215, 21.59], [9.114, 7.456, 25.332], [5.614, 10.261, 25.264], [9.081, 6.399, 21.41], [2.113, 5.014, 25.285], [5.616, 3.638, 23.817], [7.344, 8.833, 19.875], [5.77, 6.422, 21.162], [10.388, 1.004, 19.339], [0.364, 6.306, 24.91], [5.45, 5.309, 17.795], [3.863, 5.046, 23.331], [0.366, 1.05, 24.9], [7.479, 6.641, 16.583], [9.096, 1.108, 21.506], [2.663, 8.261, 14.902], [0.364, 5.048, 23.33], [5.615, 5.015, 25.285], [7.365, 5.048, 23.33], [4.202, 3.811, 19.857], [0.365, 2.525, 23.521], [9.118, 10.259, 25.265], [2.114, 7.456, 25.33], [0.368, 6.502, 19.611], [3.865, 7.77, 23.515], [0.364, 7.77, 23.513], [9.115, 8.885, 23.797], [2.021, 7.911, 17.773], [9.02, 3.869, 21.646], [2.117, 3.639, 23.816], [9.116, 2.199, 25.338], [7.365, 7.769, 23.514], [7.367, 2.524, 23.522], [3.755, 9.211, 19.694], [8.943, 8.38, 17.824], [0.384, 5.191, 21.163], [5.618, 2.199, 25.339], [2.116, 10.261, 25.265], [2.225, 3.936, 21.593], [9.134, 9.108, 21.619], [3.86, 10.295, 23.312], [7.126, 1.314, 19.842], [2.013, 5.552, 15.791], [5.575, 1.286, 21.752], [7.36, 8.896, 15.369], [8.916, 2.364, 17.986], [4.231, 1.45, 19.692], [0.379, 9.013, 19.754], [2.041, 1.182, 21.037], [8.287, 0.484, 13.401], [3.987, 0.362, 15.934], [5.792, 8.309, 17.795], [2.094, 6.407, 21.448], [2.235, 4.558, 18.361], [0.081, 1.689, 13.456], [4.708, 1.828, 15.569], [0.823, 10.196, 16.474], [7.759, 1.913, 16.624], [4.679, 7.944, 12.863], [7.586, 3.86, 16.568], [7.851, 6.111, 19.2], [2.327, 3.021, 12.96], [3.814, 6.678, 19.656], [5.653, 2.491, 20.349], [0.332, 3.552, 19.905], [2.053, 4.106, 16.67], [7.122, 5.312, 17.608], [3.527, 3.191, 15.937], [1.394, 8.474, 16.221], [7.376, 8.815, 17.041], [3.672, 7.013, 13.831], [5.795, 2.098, 17.025], [0.064, 7.558, 15.811]]}, "run_times": ["melt and quench of 2 cells with the learned potential PET-MAD, 64 runs (176 atoms): 2,245 to 7,920 s each on 4 vCPUs (AMD EPYC, Intel Xeon).", "r²SCAN relaxation, 128 runs (176 atoms): 134 to 1,519 s each on 16 vCPUs (AMD EPYC, Intel Xeon).", "HSE06 single point, 4 runs (176 atoms): 613 to 1,022 s each on 16 vCPUs (AMD EPYC, Intel Xeon)."]}